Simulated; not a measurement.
{"formula": "Ba5RhAu", "space_group": "C2/c", "property": "orbital make-up of the electronic states", "method": {"name": "r²SCAN, with Löwdin's projections of the states", "program": "our DFT code", "known_error": "In our tests on 61 crystals, our DFT code and VASP agreed within 0.05 eV on a centre and 1 point on a share nine times in ten, but another choice of orbitals often changes a share by 10 to 60% of itself, and typically moves a centre by 0.1 eV, or by 0.3 for an early metal's d and 0.7 for a metal's p."}, "notes": ["Our DFT code projects the states on free atoms' orbitals, made orthogonal by Löwdin's method, and our own script averages over energy, so counts and shares are approximate.", "A shell's centre is the mean energy of the middle 80% of its filled states, over all its element's atoms, and its marks are the means around their 10% and 90% points. Its count includes its share of the bonds, so a formally empty shell has one too.", "Energies are from the Fermi level, and states are counted down to −12 eV, or −17 for Ba 5p. A shell may have gaps between its marks, so its centre is a mean and needn't be a level. Weight in a distant band can pull a mark far out, and the centre too.", "Densities of states are of both spins, and are converged to about 5%, except beside narrow peaks and in dips. Those at the Fermi level are averaged over about 0.1 eV, so beside a steep edge they take in its tail.", "The rest of the states lies in shells that aren't named, such as most elements' outer s, or in no orbital, as between the atoms. Most metals' empty p shells aren't projected on, so their neighbours' counts and shares take in part of that weight.", "The empty d shell of Ba is projected on for the shares, and not for the counts.", "The d shell of Ba is wide enough to take in part of the neighbours' states, so its weight at the Fermi level can be too high.", "These states are calculated without spin–orbit coupling, which would split Au 5d and Ba 5p."], "values": {"filled_shells": {"Ba 5p": {"electrons_per_atom": 6.0, "centre_eV": -14.4, "lower_mark_eV": -14.6, "upper_mark_eV": -14.2}, "Rh 4d": {"electrons_per_atom": 9.1, "centre_eV": -2.02, "lower_mark_eV": -2.3, "upper_mark_eV": -1.7}, "Au 5d": {"electrons_per_atom": 9.8, "centre_eV": -4.59, "lower_mark_eV": -4.8, "upper_mark_eV": -4.5}}, "states_at_the_fermi_level_per_eV_per_atom": 0.53, "mean_states_per_eV_per_atom_in_ranges_from_the_fermi_level": {"−1.5 to 0 eV": 0.61, "−0.3 to 0 eV": 0.6, "0 to 0.3 eV": 0.82, "0 to 1.5 eV": 1.28}, "shares_at_the_fermi_level_percent": {"Ba 5d": 70, "Rh 4d": 2, "the rest": 27}, "states_at_the_fermi_level_per_eV_per_atom_of_its_element": {"Ba 5d": 0.52, "Rh 4d": 0.09, "Au 5d": 0.017}}, "structure": {"cell": {"a": 11.904, "b": 10.353, "c": 11.85, "beta": 110.16}, "sites": [["Ba", "4e", 0, 0.738, 0.25], ["Ba", "8f", 0.1097, 0.3085, 0.1464], ["Ba", "8f", 0.1928, 0.0282, 0.5106], ["Rh", "4c", 0.25, 0.25, 0], ["Au", "4e", 0, 0.0545, 0.25]], "relaxed_in": "r²SCAN", "starting_structure": "a calculated one from the Alexandria database"}, "ground_state": {"method": "r²SCAN", "program": "our DFT code", "energy_above_hull_meV_per_atom": 70, "magnetic_order": "none"}, "notes_on_the_results": {"notes": ["Within 1.5 eV of the Fermi level the density of states, per eV and atom and averaged over about 0.1 eV, is highest (1.72) at +0.70 eV. Within 1.5 eV of the Fermi level it is lowest (0.067) at −1.25 eV."]}, "run_times": {"this_property": ["Our DFT code, r²SCAN single point with density of states, 2 runs (14 atoms, 100 k-points, 486-point k-mesh for the density of states): 2.1 to 3.2 min each on 16 vCPUs (Intel Xeon).", "Of these, the runs added for the analysis of the shells (methods run: r²SCAN) used 34 vCPU-minutes.", "Of these, the runs added for the analysis of the Fermi level (methods run: r²SCAN) used 52 vCPU-minutes.", "A calculation may also rest on runs that weren't added for it."]}}